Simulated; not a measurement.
{"formula": "SnGeS2", "space_group": "P2_1/m", "property": "band gap", "method": {"name": "HSE06, without phonons or spin–orbit coupling, but for the values that name the coupling", "program": "dft", "known_error": "In our tests on 150 semiconductors to which it gave 1 to 4 eV, HSE06 missed the measured gap by 0.3 eV on average, and was up to about 1 eV too narrow in ionic ones."}, "notes": ["HSE06's band edges were sought on its k-mesh, at points where the ground state's bands lie at or near their edges, and where its own levels pointed to a narrower gap. So a place that symmetry doesn't fix is usually taken from those bands, and is only rough.", "The change that spin–orbit coupling makes to the gap is from HSE06 made self-consistent with it.", "Coordinates of k are in the reciprocal axes of the conventional cell."], "values": {"band_gap_eV": 1.15, "gap_type": "indirect", "valence_top_at": "zone-boundary point k = (0.5, 0, −0.5)", "conduction_bottom_at": "near k = (0, 0.36, 0)", "least_direct_gap_eV": 1.53, "least_direct_gap_at": "zone-boundary point k = (0.5, 0, −0.5)", "band_gap_with_spin_orbit_eV": 1.13, "least_direct_gap_with_spin_orbit_eV": 1.52}, "structure": {"cell": {"a": 4.435, "b": 3.782, "c": 10.923, "beta": 90.21}, "sites": [["Sn", "2e", 0.1211, 0.25, 0.1258], ["Ge", "2e", 0.3606, 0.25, 0.6179], ["S", "2e", -0.0091, 0.25, 0.3589], ["S", "2e", 0.4813, 0.25, 0.8371]], "relaxed_in": "r²SCAN+rVV10", "starting_structure": "a calculated one from the Open Quantum Materials Database"}, "ground_state": {"method": "r²SCAN+rVV10", "program": "dft", "energy_above_hull_meV_per_atom": 30, "band_gap_eV": 0.95, "band_gap_with_spin_orbit_eV": 0.93, "magnetic_order": "none"}, "notes_on_the_results": {"notes": ["The remaining notes are on the crystal's structure and ground state.", "Another structure of this formula, one from OQMD in space group Pmc2_1, lies 10 meV per atom below the crystal."]}, "run_times": {"this_property": ["HSE06 single point with band energies, 2 runs (8 atoms): 8 s (30 k-points, bands at 1 k-point) and 16 s (96 k-points, bands at 3 k-points) on 16 vCPUs (AMD EPYC).", "HSE06+SOC single point with band energies (8 atoms, 30 k-points, bands at 1 k-point): 48 s on 16 vCPUs (AMD EPYC).", "Together these used 19 vCPU-minutes."]}}